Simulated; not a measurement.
{"material": "Eu on InGaAs₂(001)", "family": "semiconductors under one contact", "design": {"semiconductor": "InGaAs2", "face": "(001)", "contact": "Eu"}, "name": "Eu on InGaAs₂(001)", "semiconductor": "InGaAs2", "semiconductor_face": "(001)", "contact": "Eu", "contact_structure": "bcc", "contact_space_group": "Im-3m", "spin": "collinear, started from parallel moments", "terminating_element": null, "segregated_element": null, "method": "Periodic cells of alternating semiconductor and contact, each with two interfaces and its own orientation of the contact, which takes the strain. The learned potential PET-MAD chose each cell's endings and arrangement. Our DFT code then relaxed all but the semiconductor's middle in r²SCAN (PAW, 480 eV). A barrier joins r²SCAN's Fermi level to the bulk's HSE06 band edges through the electrostatic potential in that middle, with spin–orbit coupling in the valence edge. It and the interface energy are means of the cell's two interfaces. The interface energy is against the bulk semiconductor and the strained contact, whose strain energy is r²SCAN's, at the chemical potentials given, which are in the middle of any range that is left free, and against the pure element for any added atoms. What any stress in that crystal adds to their difference is taken out. The comparison with measurements doesn't test that strain energy. The interface energy with no reservoir has each cell at the potentials that favour it least, of those that the two crystals allow with the difference between the two mixed elements held as given. A relaxation has settled once its forces are under 0.12 eV/Å and the next step promises under 0.03 eV, or once they are under 0.35 eV/Å and two steps have gained under 0.03 eV.", "check_against_measurements": {"summary": "The calculated electron barriers were compared with 84 published values, for cleanly laid metals and a few silicides on 16 semiconductors, and their difference between two semiconductors under one contact was 0.42 eV off (root mean square), or 0.38 eV without two partly finished cases. Diamond, SiC, GaN and ZnO were then set aside, as their barriers had been 0.6 to 1.2 eV off in separate checks of changing the contact, and on the other eleven it was 0.30 eV off, against 0.58 eV for predicting none, with barriers that were 0.16 eV too low on average, and nearly 0.4 eV on ZnS, ZnTe and CdTe. The difference between two contacts on one III–V crystal was worse than predicting none, and so was that between two nitrides or other such compounds on Si or Ge. On Ge, counting a later comparison, six of the seven contacts that were calculated under 0.35 eV measure 0.49 to 0.60. The ordered alloys, InAs, GaSb, AlSb, AlP, BP, BAs, BeTe, CdSe, the polar faces of CdS, compound contacts on any of these but Si and Ge, hole barriers, interface energies and the effect of changing the face are unchecked.", "properties": {"electron barrier": {"bar": "missed, with an error in a change of 0.42 eV, against a bar of 0.40 and 1.50 for predicting no change, once two partly finished cases are counted", "least_change_taken_as_resolved": "0.45 eV"}}, "failed": {"a barrier's change between two contacts on one III–V crystal": "an error in a change of 0.22 eV, against a bar of 0.40 and 0.17 for predicting no change", "a barrier's change between two nitrides or other such compounds on Si or Ge": "an error in a change of 0.36 eV, against a bar of 0.40 and 0.26 for predicting no change"}}, "notes": ["arsenic's chemical potential is against its layers as r²SCAN relaxed them, which lie much further apart than in grey arsenic", "every interface is clean and at 0 K; the search lets the outer 3 to 4 Å of each crystal mix, which for a reactive metal can take up most or all of the contact, as that may be only 11 Å thick", "the search is short and can miss the lowest arrangement, and the barriers have no image lowering or band bending", "the k-mesh is shifted to leave out the zone's centre, so states at a band's very edge aren't sampled; a negative barrier means that the Fermi level lies in the band, and its size is rough", "VASP supplied the band edges' small steps from the k-mesh to the true extrema, and the spin–orbit shift", "the learned potential was given Sr in place of Eu", "the two mixed elements' chemical potentials differ as the energies of formation of InAs and GaAs do, or as nearly as the contact allows", "InGaAs₂ is an ordered crystal, which stands for the alloy with equal parts"], "caution": "Some of these results are doubtful; see the notes after them.", "electron_barrier_eV": -0.48, "hole_barrier_eV": 1.0, "hse06_band_gap_eV": 0.52, "interface_energy_J_per_m2": -3.51, "interface_energy_with_no_reservoir_J_per_m2": -3.25, "values_are": "means over the cells", "cells_without_a_result": 0, "barrier_standard_error_eV": 0.07, "barrier_standard_error_is": "from the 0.14 eV by which such a contact's cells usually scatter", "chemical_potentials_against_the_elements_eV": {"In": -0.36, "Ga": -0.49, "As": -0.36, "Eu": 0.0}, "cells": [{"contact_face": "(100)", "contact_strains_percent": [-6.6, -6.6], "area_angstrom2": 86.3, "formula": "As48Eu31Ga20In20", "electron_barrier_eV": -0.45, "hole_barrier_eV": 0.97, "interface_energy_J_per_m2": -3.68, "rough_electron_barriers_at_the_semiconductors_upper_and_lower_faces_from_the_field_in_its_middle_eV": [-0.57, -0.34], "k_mesh": [4, 4, 1], "largest_force_eV_per_angstrom": 0.113, "relaxation_settled": true, "thickest_mixed_layer_angstrom": 8.2, "contact_atoms": 31, "contact_atoms_over_3.6_angstrom_from_the_semiconductors": 0, "structure_from_the_learned_potential": {"lattice_angstrom": [[4.154, 8.308, 0.0], [-8.308, 4.154, 0.0], [-4.788, -1.336, 41.051]], "species": ["As", "As", "As", "As", "Eu", "Eu", "Eu", "Eu", "Eu", "As", "As", "As", "Eu", "Eu", "Eu", "Eu", "Eu", "In", "In", "In", "In", "In", "As", "As", "As", "As", "As", "Ga", "Ga", "Ga", "Ga", "Ga", "As", "As", "As", "As", "As", "In", "In", "In", "In", "In", "As", "As", "As", "As", "As", "Ga", "Ga", "Ga", "Ga", "Ga", "As", "As", "As", "As", "As", "In", "In", "In", "In", "In", "As", "As", "As", "As", "As", "Ga", "Ga", "Ga", "Ga", "Ga", "As", "As", "As", "As", "As", "In", "In", "In", "In", "In", "As", "As", "As", "As", "As", "Ga", "Ga", "Ga", "Ga", "Ga", "Eu", "Eu", "Eu", "Eu", "Eu", "As", "As", "Eu", "Eu", "Eu", "Eu", "Eu", "As", "As", "Eu", "As", "Eu", "Eu", "Eu", "Eu", "Eu", "As", "Eu", "Eu", "Eu", "Eu", "Eu"], "cartesian_positions_angstrom": [[-2.671, 6.494, -17.563], [0.527, 9.012, -18.935], [-3.543, 10.985, -16.506], [1.334, 3.861, -15.605], [-1.731, 4.441, -15.402], [-3.729, 7.898, -14.976], [2.386, 6.599, -14.424], [-0.586, 9.835, -15.607], [-6.939, 4.949, -14.596], [-1.923, 1.401, -14.149], [-1.883, 6.24, -12.833], [-2.402, 10.438, -12.869], [0.105, 3.756, -12.422], [-3.953, 3.939, -12.37], [-0.067, 8.505, -11.604], [3.766, 8.354, -11.359], [-3.746, 8.227, -11.062], [1.893, 5.817, -10.569], [-6.151, 5.959, -10.486], [-1.986, 5.37, -10.06], [-2.071, 2.479, -10.165], [-1.982, 11.252, -10.052], [-4.261, 10.416, -8.822], [-4.144, 6.224, -8.715], [0.067, 6.26, -8.718], [0.001, 10.372, -8.596], [0.106, 2.073, -8.696], [-4.155, 4.176, -7.231], [-4.145, 8.344, -7.333], [-0.043, 0.017, -7.308], [0.06, 4.156, -7.306], [-0.013, 8.285, -7.244], [-6.263, 4.146, -5.938], [2.116, 4.162, -5.942], [2.069, 8.304, -5.926], [-2.039, 4.159, -5.939], [-2.097, 8.308, -5.942], [-2.077, 10.385, -4.323], [-6.231, 6.231, -4.323], [2.077, 6.231, -4.323], [-2.077, 2.077, -4.323], [-2.077, 6.231, -4.323], [-4.154, 2.077, -2.726], [-4.154, 6.231, -2.726], [-4.154, 10.385, -2.726], [0.0, 2.077, -2.726], [0.0, 6.231, -2.726], [-4.154, 4.154, -1.363], [-4.154, 8.308, -1.363], [0.0, 0.0, -1.363], [0.0, 4.154, -1.363], [0.0, 8.308, -1.363], [-6.231, 4.154, 0.0], [2.077, 4.154, 0.0], [2.077, 8.308, 0.0], [-2.077, 4.154, 0.0], [-2.077, 8.308, 0.0], [-2.077, 10.385, 1.597], [-6.231, 6.231, 1.597], [2.077, 6.231, 1.597], [-2.077, 2.077, 1.597], [-2.077, 6.231, 1.597], [-4.154, 2.077, 3.195], [-4.154, 6.231, 3.195], [-4.154, 10.385, 3.195], [0.0, 2.077, 3.195], [0.0, 6.231, 3.195], [-4.154, 4.154, 4.557], [-4.154, 8.308, 4.557], [0.0, 0.0, 4.557], [0.0, 4.154, 4.557], [0.0, 8.308, 4.557], [-6.232, 4.219, 5.926], [2.074, 4.214, 5.947], [2.08, 8.289, 5.985], [-2.073, 4.102, 5.955], [-2.077, 8.231, 5.915], [-2.097, 10.371, 7.362], [-6.229, 6.309, 7.525], [-2.071, 2.05, 7.584], [-2.079, 6.167, 7.541], [2.027, 6.235, 7.617], [-0.136, 10.276, 9.092], [-4.148, 6.292, 9.171], [-4.036, 10.405, 9.153], [0.066, 2.135, 9.27], [-0.091, 6.126, 9.316], [-4.673, 4.085, 10.442], [-7.428, 4.18, 10.375], [-3.481, 8.382, 10.662], [-0.662, 8.265, 10.696], [0.031, 4.081, 10.963], [-2.284, 1.99, 11.42], [2.223, 6.394, 11.39], [-2.287, 5.835, 11.911], [-5.904, 6.41, 11.941], [-1.946, 10.504, 12.46], [-0.037, 0.184, 12.943], [-3.457, 3.711, 14.294], [-0.331, 3.268, 14.451], [0.484, 8.988, 15.17], [-2.966, 6.698, 15.827], [2.946, 6.201, 15.289], [-6.236, 4.129, 15.863], [0.004, 5.846, 16.516], [-0.94, 0.799, 16.71], [-2.108, 3.58, 17.447], [-4.715, 5.456, 18.261], [-4.934, 2.513, 19.608], [0.53, 1.291, 19.372], [-2.232, 6.177, 20.062], [-4.819, 8.494, 19.012], [1.334, 7.62, 18.779], [-1.928, 3.172, 20.532], [-2.2, 1.311, 22.85], [-4.447, 4.682, 22.866], [0.772, 3.918, 22.156], [-1.627, 7.968, 23.631], [-4.114, 10.736, 22.176]]}, "structure_relaxed_in_r2scan": {"lattice_angstrom": [[4.154, 8.308, 0.0], [-8.308, 4.154, 0.0], [-4.18, -1.923, 39.136]], "species": ["As", "As", "As", "As", "Eu", "Eu", "Eu", "Eu", "Eu", "As", "As", "As", "Eu", "Eu", "Eu", "Eu", "Eu", "In", "In", "In", "In", "In", "As", "As", "As", "As", "As", "Ga", "Ga", "Ga", "Ga", "Ga", "As", "As", "As", "As", "As", "In", "In", "In", "In", "In", "As", "As", "As", "As", "As", "Ga", "Ga", "Ga", "Ga", "Ga", "As", "As", "As", "As", "As", "In", "In", "In", "In", "In", "As", "As", "As", "As", "As", "Ga", "Ga", "Ga", "Ga", "Ga", "As", "As", "As", "As", "As", "In", "In", "In", "In", "In", "As", "As", "As", "As", "As", "Ga", "Ga", "Ga", "Ga", "Ga", "Eu", "Eu", "Eu", "Eu", "Eu", "As", "As", "Eu", "Eu", "Eu", "Eu", "Eu", "As", "As", "Eu", "As", "Eu", "Eu", "Eu", "Eu", "Eu", "As", "Eu", "Eu", "Eu", "Eu", "Eu"], "cartesian_positions_angstrom": [[-3.224, 6.971, -16.993], [-0.298, 9.624, -18.174], [-3.448, 12.936, -18.048], [0.926, 3.686, -15.002], [-1.766, 4.903, -15.308], [-4.497, 7.264, -14.281], [1.74, 6.46, -14.068], [-0.985, 8.812, -15.064], [-7.467, 4.766, -14.878], [-2.256, 1.23, -13.809], [-1.77, 6.333, -12.703], [-3.548, 10.202, -13.97], [-0.154, 3.498, -12.251], [-4.064, 3.633, -12.63], [0.089, 8.294, -11.054], [3.821, 8.179, -11.456], [-3.57, 8.359, -11.172], [1.932, 5.608, -10.551], [-6.02, 5.919, -10.624], [-2.021, 5.336, -10.066], [-2.142, 2.407, -10.052], [-1.817, 10.95, -10.222], [-4.171, 10.399, -8.847], [-4.134, 6.234, -8.723], [0.086, 6.219, -8.677], [0.006, 10.4, -8.396], [0.191, 2.09, -8.782], [-4.122, 4.224, -7.173], [-4.09, 8.345, -7.369], [0.002, 0.024, -7.399], [0.121, 4.126, -7.309], [0.029, 8.264, -7.188], [-6.264, 4.163, -5.93], [2.17, 4.161, -5.935], [2.136, 8.3, -5.922], [-1.984, 4.161, -5.917], [-2.078, 8.3, -5.916], [-2.077, 10.385, -4.323], [-6.231, 6.231, -4.323], [2.077, 6.231, -4.323], [-2.077, 2.077, -4.323], [-2.077, 6.231, -4.323], [-4.154, 2.077, -2.726], [-4.154, 6.231, -2.726], [-4.154, 10.385, -2.726], [0.0, 2.077, -2.726], [0.0, 6.231, -2.726], [-4.154, 4.154, -1.363], [-4.154, 8.308, -1.363], [0.0, 0.0, -1.363], [0.0, 4.154, -1.363], [0.0, 8.308, -1.363], [-6.231, 4.154, 0.0], [2.077, 4.154, 0.0], [2.077, 8.308, 0.0], [-2.077, 4.154, 0.0], [-2.077, 8.308, 0.0], [-2.077, 10.385, 1.597], [-6.231, 6.231, 1.597], [2.077, 6.231, 1.597], [-2.077, 2.077, 1.597], [-2.077, 6.231, 1.597], [-4.154, 2.077, 3.195], [-4.154, 6.231, 3.195], [-4.154, 10.385, 3.195], [0.0, 2.077, 3.195], [0.0, 6.231, 3.195], [-4.154, 4.154, 4.557], [-4.154, 8.308, 4.557], [0.0, 0.0, 4.557], [0.0, 4.154, 4.557], [0.0, 8.308, 4.557], [-6.225, 4.215, 5.923], [2.07, 4.231, 5.927], [2.078, 8.302, 5.954], [-2.074, 4.128, 5.952], [-2.079, 8.238, 5.901], [-2.081, 10.365, 7.382], [-6.216, 6.33, 7.522], [-2.061, 2.056, 7.582], [-2.05, 6.19, 7.575], [2.033, 6.263, 7.626], [-0.114, 10.237, 9.097], [-4.139, 6.372, 9.168], [-4.038, 10.378, 9.144], [0.075, 2.172, 9.238], [-0.07, 6.197, 9.354], [-4.686, 4.1, 10.321], [-7.452, 4.164, 10.304], [-3.486, 8.456, 10.794], [-0.595, 8.282, 10.826], [0.036, 4.162, 10.939], [-2.207, 2.042, 11.318], [2.246, 6.443, 11.329], [-2.451, 5.721, 11.763], [-5.95, 6.484, 11.73], [-1.785, 10.641, 12.428], [-0.036, 0.208, 12.765], [-3.314, 3.668, 14.03], [-0.237, 3.439, 14.26], [0.638, 8.864, 14.701], [-2.881, 6.631, 15.479], [3.253, 6.259, 15.119], [-6.186, 4.62, 15.203], [0.103, 5.813, 16.328], [-0.801, 0.857, 16.293], [-2.494, 3.308, 17.089], [-4.848, 5.172, 17.809], [-6.145, 2.055, 18.074], [0.494, 1.289, 19.026], [-1.734, 6.363, 19.043], [-5.672, 8.126, 18.157], [1.455, 7.812, 18.229], [-1.59, 3.537, 19.876], [-2.262, 1.278, 21.5], [-4.491, 4.667, 20.824], [0.647, 3.944, 21.832], [-1.844, 8.109, 22.319], [-4.545, 10.669, 21.284]]}}, {"contact_face": "(100)", "contact_strains_percent": [-6.6, -6.6], "area_angstrom2": 69.0, "formula": "As39Eu23Ga16In16", "electron_barrier_eV": -0.59, "hole_barrier_eV": 1.11, "interface_energy_J_per_m2": -3.62, "rough_electron_barriers_at_the_semiconductors_upper_and_lower_faces_from_the_field_in_its_middle_eV": [-0.74, -0.44], "k_mesh": [4, 4, 1], "largest_force_eV_per_angstrom": 0.098, "relaxation_settled": true, "thickest_mixed_layer_angstrom": 7.4, "contact_atoms": 23, "contact_atoms_over_3.6_angstrom_from_the_semiconductors": 0, "structure_from_the_learned_potential": {"lattice_angstrom": [[8.308, 0.0, 0.0], [0.0, 8.308, 0.0], [0.038, -0.746, 40.111]], "species": ["As", "As", "Eu", "As", "Eu", "Eu", "Eu", "As", "As", "As", "Eu", "Eu", "Eu", "In", "In", "In", "In", "As", "As", "As", "As", "Ga", "Ga", "Ga", "Ga", "As", "As", "As", "As", "In", "In", "In", "In", "As", "As", "As", "As", "Ga", "Ga", "Ga", "Ga", "As", "As", "As", "As", "In", "In", "In", "In", "As", "As", "As", "As", "Ga", "Ga", "Ga", "Ga", "As", "As", "As", "As", "In", "In", "In", "In", "As", "As", "As", "As", "Ga", "Ga", "Ga", "Ga", "Eu", "Eu", "Eu", "As", "Eu", "As", "As", "Eu", "Eu", "Eu", "Eu", "As", "As", "Eu", "Eu", "Eu", "Eu", "Eu", "Eu", "Eu", "Eu"], "cartesian_positions_angstrom": [[0.856, 3.668, -18.901], [4.626, 3.14, -16.389], [1.539, 3.121, -15.537], [6.793, 2.599, -15.037], [4.495, 0.28, -14.577], [0.326, 7.937, -14.516], [4.474, 4.189, -13.192], [2.228, 6.282, -12.863], [2.157, 1.846, -12.79], [6.32, 6.746, -12.736], [8.244, 4.201, -12.56], [4.098, 8.215, -11.055], [0.089, 8.276, -11.016], [6.176, 2.487, -10.543], [2.143, 5.501, -10.25], [2.131, 2.735, -10.178], [6.196, 5.428, -10.224], [0.008, 6.203, -8.739], [8.26, 2.129, -8.752], [4.169, 6.222, -8.678], [4.216, 2.105, -8.692], [-0.008, 0.029, -7.325], [8.315, 4.152, -7.283], [4.161, 0.034, -7.274], [4.162, 4.148, -7.256], [6.241, 8.307, -5.941], [6.244, 4.157, -5.926], [2.067, 0.001, -5.951], [2.079, 4.152, -5.929], [6.231, 6.231, -4.323], [6.231, 2.077, -4.323], [2.077, 6.231, -4.323], [2.077, 2.077, -4.323], [0.0, 6.231, -2.726], [8.308, 2.077, -2.726], [4.154, 6.231, -2.726], [4.154, 2.077, -2.726], [0.0, 0.0, -1.363], [8.308, 4.154, -1.363], [4.154, 0.0, -1.363], [4.154, 4.154, -1.363], [6.231, 8.308, 0.0], [6.231, 4.154, 0.0], [2.077, 0.0, 0.0], [2.077, 4.154, 0.0], [6.231, 6.231, 1.597], [6.231, 2.077, 1.597], [2.077, 6.231, 1.597], [2.077, 2.077, 1.597], [0.0, 6.231, 3.195], [8.308, 2.077, 3.195], [4.154, 6.231, 3.195], [4.154, 2.077, 3.195], [0.0, 0.0, 4.557], [8.308, 4.154, 4.557], [4.154, 0.0, 4.557], [4.154, 4.154, 4.557], [6.228, 8.309, 5.895], [6.231, 4.142, 5.922], [2.079, 0.003, 5.975], [2.08, 4.142, 5.991], [6.223, 2.052, 7.478], [6.231, 6.244, 7.453], [2.06, 6.236, 7.564], [2.059, 2.064, 7.593], [4.223, 2.041, 9.22], [4.225, 6.242, 9.186], [8.223, 2.025, 9.21], [8.229, 6.266, 9.182], [7.532, 4.161, 10.334], [4.967, 4.159, 10.42], [5.011, 8.276, 10.503], [7.762, 8.279, 10.749], [2.143, 2.085, 11.6], [2.157, 6.195, 11.538], [6.261, 2.04, 12.549], [4.1, 4.158, 12.751], [6.292, 6.276, 12.668], [0.127, 4.158, 12.655], [3.911, -0.016, 12.969], [0.961, -0.229, 15.4], [0.756, 4.171, 15.468], [4.719, -0.073, 15.888], [4.964, 4.217, 15.611], [7.022, 6.32, 16.524], [2.823, 5.801, 17.058], [2.778, 2.878, 18.615], [5.069, 6.391, 19.079], [7.116, 2.185, 18.789], [8.944, 6.321, 19.069], [3.016, 4.928, 22.423], [3.104, 8.944, 21.647], [6.946, 4.428, 22.835], [7.115, 8.822, 22.256]]}, "structure_relaxed_in_r2scan": {"lattice_angstrom": [[8.308, 0.0, 0.0], [0.0, 8.308, 0.0], [0.381, -1.053, 38.637]], "species": ["As", "As", "Eu", "As", "Eu", "Eu", "Eu", "As", "As", "As", "Eu", "Eu", "Eu", "In", "In", "In", "In", "As", "As", "As", "As", "Ga", "Ga", "Ga", "Ga", "As", "As", "As", "As", "In", "In", "In", "In", "As", "As", "As", "As", "Ga", "Ga", "Ga", "Ga", "As", "As", "As", "As", "In", "In", "In", "In", "As", "As", "As", "As", "Ga", "Ga", "Ga", "Ga", "As", "As", "As", "As", "In", "In", "In", "In", "As", "As", "As", "As", "Ga", "Ga", "Ga", "Ga", "Eu", "Eu", "Eu", "As", "Eu", "As", "As", "Eu", "Eu", "Eu", "Eu", "As", "As", "Eu", "Eu", "Eu", "Eu", "Eu", "Eu", "Eu", "Eu"], "cartesian_positions_angstrom": [[-0.076, 4.267, -18.358], [4.069, 3.838, -18.246], [1.56, 3.105, -15.888], [6.681, 2.537, -14.706], [4.259, 0.015, -14.581], [0.144, 8.172, -14.501], [4.325, 4.087, -12.932], [2.237, 5.736, -14.468], [2.181, 1.617, -12.749], [6.293, 6.7, -12.719], [8.387, 4.205, -12.737], [4.183, 8.293, -10.946], [0.04, 8.324, -10.924], [6.251, 2.515, -10.453], [2.112, 5.814, -10.443], [2.133, 2.891, -10.217], [6.25, 5.432, -10.197], [0.033, 6.194, -8.67], [8.326, 2.126, -8.69], [4.164, 6.192, -8.666], [4.199, 2.113, -8.675], [0.01, 0.005, -7.311], [8.323, 4.157, -7.254], [4.169, -0.001, -7.303], [4.172, 4.151, -7.249], [6.244, 8.313, -5.934], [6.247, 4.146, -5.898], [2.086, -0.002, -5.938], [2.09, 4.159, -5.901], [6.231, 6.231, -4.323], [6.231, 2.077, -4.323], [2.077, 6.231, -4.323], [2.077, 2.077, -4.323], [0.0, 6.231, -2.726], [8.308, 2.077, -2.726], [4.154, 6.231, -2.726], [4.154, 2.077, -2.726], [0.0, 0.0, -1.363], [8.308, 4.154, -1.363], [4.154, 0.0, -1.363], [4.154, 4.154, -1.363], [6.231, 8.308, 0.0], [6.231, 4.154, 0.0], [2.077, 0.0, 0.0], [2.077, 4.154, 0.0], [6.231, 6.231, 1.597], [6.231, 2.077, 1.597], [2.077, 6.231, 1.597], [2.077, 2.077, 1.597], [0.0, 6.231, 3.195], [8.308, 2.077, 3.195], [4.154, 6.231, 3.195], [4.154, 2.077, 3.195], [0.0, 0.0, 4.557], [8.308, 4.154, 4.557], [4.154, 0.0, 4.557], [4.154, 4.154, 4.557], [6.233, 8.318, 5.89], [6.233, 4.155, 5.927], [2.084, 0.003, 5.95], [2.084, 4.147, 5.977], [6.264, 2.058, 7.501], [6.264, 6.262, 7.484], [2.098, 6.243, 7.579], [2.103, 2.059, 7.601], [4.254, 2.046, 9.218], [4.246, 6.288, 9.193], [8.277, 2.02, 9.209], [8.278, 6.304, 9.186], [7.586, 4.177, 10.324], [5.028, 4.189, 10.373], [5.043, 8.302, 10.57], [7.833, 8.304, 10.785], [2.208, 2.142, 11.601], [2.2, 6.236, 11.583], [6.277, 2.077, 12.679], [4.134, 4.207, 12.649], [6.329, 6.342, 12.864], [0.182, 4.174, 12.602], [3.911, 0.035, 12.888], [0.764, -0.032, 15.503], [0.502, 4.296, 15.429], [4.468, 0.022, 15.852], [4.612, 4.262, 15.524], [6.74, 6.42, 16.004], [2.576, 6.082, 16.977], [2.434, 3.07, 18.13], [5.029, 5.696, 18.786], [6.637, 2.228, 18.179], [8.405, 6.019, 18.686], [2.552, 5.111, 21.314], [2.833, 8.466, 19.692], [6.494, 4.049, 22.299], [6.765, 8.89, 21.146]]}}, {"contact_face": "(310)", "contact_strains_percent": [-1.6, -6.6], "area_angstrom2": 86.3, "formula": "As46Eu28Ga20In20", "electron_barrier_eV": -0.44, "hole_barrier_eV": 0.96, "interface_energy_J_per_m2": -3.42, "rough_electron_barriers_at_the_semiconductors_upper_and_lower_faces_from_the_field_in_its_middle_eV": [-0.32, -0.57], "depth_of_the_deepest_atom_whose_bonding_differs_from_the_bulks_angstrom": 5.9, "k_mesh": [4, 4, 1], "largest_force_eV_per_angstrom": 0.052, "relaxation_settled": true, "thickest_mixed_layer_angstrom": 8.7, "contact_atoms": 28, "contact_atoms_over_3.6_angstrom_from_the_semiconductors": 0, "structure_from_the_learned_potential": {"lattice_angstrom": [[4.154, 8.308, 0.0], [-8.308, 4.154, 0.0], [5.507, 0.83, 38.481]], "species": ["As", "As", "Eu", "As", "Eu", "Eu", "As", "As", "As", "Eu", "Eu", "Eu", "Eu", "In", "In", "In", "As", "As", "As", "As", "As", "Eu", "Eu", "In", "In", "Ga", "Ga", "Ga", "Ga", "Ga", "As", "As", "As", "As", "As", "In", "In", "In", "In", "In", "As", "As", "As", "As", "As", "Ga", "Ga", "Ga", "Ga", "Ga", "As", "As", "As", "As", "As", "In", "In", "In", "In", "In", "As", "As", "As", "As", "As", "Ga", "Ga", "Ga", "Ga", "Ga", "As", "As", "As", "As", "As", "In", "In", "In", "In", "In", "As", "As", "As", "As", "As", "Eu", "Eu", "Eu", "Ga", "Ga", "Ga", "Ga", "Eu", "Ga", "As", "Eu", "Eu", "Eu", "As", "As", "Eu", "Eu", "As", "As", "Eu", "Eu", "Eu", "Eu", "Eu", "Eu", "Eu", "Eu", "Eu", "Eu"], "cartesian_positions_angstrom": [[-0.648, 5.511, -17.822], [-4.369, 11.695, -15.988], [-3.245, 6.839, -16.232], [-3.91, 4.078, -15.301], [1.177, 7.332, -14.725], [-6.642, 5.211, -14.421], [-1.613, 8.282, -14.081], [-6.147, 8.205, -14.665], [-1.172, 1.844, -12.716], [1.28, 3.723, -11.739], [-4.017, 9.935, -13.161], [-4.163, 2.268, -12.618], [-2.873, 6.372, -11.956], [2.101, 7.685, -11.486], [-6.362, 4.384, -11.177], [-6.11, 6.454, -8.565], [-0.106, 4.278, -9.188], [-4.338, 8.314, -9.976], [-3.841, 4.125, -9.824], [-0.156, 8.138, -9.876], [-0.205, 0.227, -9.496], [1.99, 6.236, -8.452], [-2.338, 6.367, -8.264], [-1.754, 2.354, -10.048], [-2.086, 10.024, -10.006], [-4.21, 3.245, -7.508], [-3.351, 9.581, -7.684], [0.148, -0.518, -7.149], [-0.062, 4.004, -6.835], [0.117, 9.064, -7.477], [-6.075, 4.141, -6.022], [2.178, 4.135, -5.995], [2.126, 8.311, -6.012], [-2.289, 4.126, -5.948], [-1.877, 8.365, -6.03], [-2.077, 10.385, -4.323], [-6.231, 6.231, -4.323], [2.077, 6.231, -4.323], [-2.077, 2.077, -4.323], [-2.077, 6.231, -4.323], [-4.154, 2.077, -2.726], [-4.154, 6.231, -2.726], [-4.154, 10.385, -2.726], [0.0, 2.077, -2.726], [0.0, 6.231, -2.726], [-4.154, 4.154, -1.363], [-4.154, 8.308, -1.363], [0.0, 0.0, -1.363], [0.0, 4.154, -1.363], [0.0, 8.308, -1.363], [-6.231, 4.154, 0.0], [2.077, 4.154, 0.0], [2.077, 8.308, 0.0], [-2.077, 4.154, 0.0], [-2.077, 8.308, 0.0], [-2.077, 10.385, 1.597], [-6.231, 6.231, 1.597], [2.077, 6.231, 1.597], [-2.077, 2.077, 1.597], [-2.077, 6.231, 1.597], [-4.154, 2.077, 3.195], [-4.154, 6.231, 3.195], [-4.154, 10.385, 3.195], [0.0, 2.077, 3.195], [0.0, 6.231, 3.195], [-4.154, 4.154, 4.557], [-4.154, 8.308, 4.557], [0.0, 0.0, 4.557], [0.0, 4.154, 4.557], [0.0, 8.308, 4.557], [-6.26, 4.216, 5.941], [2.066, 4.08, 5.94], [2.082, 8.242, 5.969], [-2.044, 4.139, 5.925], [-2.065, 8.39, 5.916], [-2.102, 10.486, 7.535], [-2.086, 6.287, 7.404], [-1.923, 2.045, 7.485], [2.03, 6.107, 7.552], [-6.218, 6.22, 7.637], [0.014, 10.378, 9.115], [-4.236, 10.236, 9.308], [-0.012, 6.146, 9.232], [-4.062, 6.254, 9.101], [0.027, 1.918, 9.464], [-2.087, 8.313, 10.346], [-2.135, 4.26, 10.214], [1.91, 8.273, 10.286], [-4.886, 10.038, 11.924], [-7.501, 3.781, 10.831], [0.404, 5.835, 11.923], [-4.994, 2.993, 11.276], [-5.923, 6.94, 11.256], [0.09, 9.083, 12.758], [-4.145, 4.858, 13.02], [-2.377, 11.164, 13.782], [-1.724, 2.95, 13.523], [-2.173, 6.941, 14.227], [-3.983, 7.225, 17.336], [-0.105, 9.295, 15.448], [2.081, 7.251, 14.397], [-4.162, 4.323, 16.187], [-3.581, 12.598, 16.225], [-0.942, 4.435, 16.068], [2.334, 10.094, 17.442], [-6.546, 7.165, 15.682], [-0.359, 6.904, 17.614], [-2.916, 13.092, 19.236], [-2.991, 5.551, 19.861], [2.542, 4.572, 19.794], [-2.605, 9.865, 17.547], [-0.436, 10.196, 20.986], [-0.323, 2.903, 22.087], [-3.749, 8.554, 23.183]]}, "structure_relaxed_in_r2scan": {"lattice_angstrom": [[4.154, 8.308, 0.0], [-8.308, 4.154, 0.0], [5.4, 0.727, 37.094]], "species": ["As", "As", "Eu", "As", "Eu", "Eu", "As", "As", "As", "Eu", "Eu", "Eu", "Eu", "In", "In", "In", "As", "As", "As", "As", "As", "Eu", "Eu", "In", "In", "Ga", "Ga", "Ga", "Ga", "Ga", "As", "As", "As", "As", "As", "In", "In", "In", "In", "In", "As", "As", "As", "As", "As", "Ga", "Ga", "Ga", "Ga", "Ga", "As", "As", "As", "As", "As", "In", "In", "In", "In", "In", "As", "As", "As", "As", "As", "Ga", "Ga", "Ga", "Ga", "Ga", "As", "As", "As", "As", "As", "In", "In", "In", "In", "In", "As", "As", "As", "As", "As", "Eu", "Eu", "Eu", "Ga", "Ga", "Ga", "Ga", "Eu", "Ga", "As", "Eu", "Eu", "Eu", "As", "As", "Eu", "Eu", "As", "As", "Eu", "Eu", "Eu", "Eu", "Eu", "Eu", "Eu", "Eu", "Eu", "Eu"], "cartesian_positions_angstrom": [[-0.593, 5.959, -17.168], [-4.175, 11.165, -15.969], [-3.271, 7.056, -15.908], [-3.933, 4.301, -14.744], [1.249, 7.292, -14.701], [-6.859, 5.139, -14.4], [-1.512, 8.141, -13.706], [-6.124, 8.092, -14.372], [-1.176, 1.778, -12.695], [1.296, 3.491, -11.573], [-3.97, 9.805, -13.023], [-4.125, 2.2, -12.396], [-3.433, 6.162, -12.167], [2.15, 7.635, -11.471], [-6.44, 4.256, -11.205], [-6.014, 6.403, -8.415], [-0.136, 4.428, -9.204], [-4.388, 8.266, -10.075], [-3.866, 4.146, -9.777], [-0.013, 8.189, -9.74], [-0.221, 0.302, -9.43], [2.074, 6.191, -8.479], [-2.285, 6.48, -8.424], [-1.74, 2.434, -10.01], [-2.108, 9.873, -9.989], [-4.183, 3.233, -7.443], [-3.308, 9.619, -7.655], [0.122, -0.478, -7.097], [-0.075, 3.983, -6.873], [0.144, 9.058, -7.381], [-6.072, 4.146, -5.987], [2.16, 4.152, -5.989], [2.127, 8.309, -5.958], [-2.278, 4.151, -5.944], [-1.899, 8.327, -6.012], [-2.077, 10.385, -4.323], [-6.231, 6.231, -4.323], [2.077, 6.231, -4.323], [-2.077, 2.077, -4.323], [-2.077, 6.231, -4.323], [-4.154, 2.077, -2.726], [-4.154, 6.231, -2.726], [-4.154, 10.385, -2.726], [0.0, 2.077, -2.726], [0.0, 6.231, -2.726], [-4.154, 4.154, -1.363], [-4.154, 8.308, -1.363], [0.0, 0.0, -1.363], [0.0, 4.154, -1.363], [0.0, 8.308, -1.363], [-6.231, 4.154, 0.0], [2.077, 4.154, 0.0], [2.077, 8.308, 0.0], [-2.077, 4.154, 0.0], [-2.077, 8.308, 0.0], [-2.077, 10.385, 1.597], [-6.231, 6.231, 1.597], [2.077, 6.231, 1.597], [-2.077, 2.077, 1.597], [-2.077, 6.231, 1.597], [-4.154, 2.077, 3.195], [-4.154, 6.231, 3.195], [-4.154, 10.385, 3.195], [0.0, 2.077, 3.195], [0.0, 6.231, 3.195], [-4.154, 4.154, 4.557], [-4.154, 8.308, 4.557], [0.0, 0.0, 4.557], [0.0, 4.154, 4.557], [0.0, 8.308, 4.557], [-6.25, 4.228, 5.934], [2.062, 4.102, 5.944], [2.073, 8.236, 5.94], [-2.053, 4.152, 5.916], [-2.063, 8.385, 5.914], [-2.122, 10.495, 7.545], [-2.048, 6.281, 7.45], [-1.914, 2.038, 7.476], [1.98, 6.128, 7.591], [-6.242, 6.234, 7.669], [0.039, 10.311, 9.085], [-4.236, 10.26, 9.285], [-0.04, 6.194, 9.343], [-4.049, 6.25, 9.124], [-0.03, 1.968, 9.398], [-2.142, 8.374, 10.341], [-2.132, 4.234, 10.258], [1.909, 8.27, 10.344], [-4.955, 9.713, 11.917], [-7.535, 3.67, 10.91], [0.507, 5.67, 11.999], [-4.871, 2.795, 11.301], [-5.973, 6.563, 11.28], [0.031, 8.922, 12.747], [-4.005, 4.704, 12.824], [-2.43, 11.089, 13.622], [-1.841, 2.742, 13.717], [-2.148, 6.803, 14.146], [-4.474, 7.107, 17.083], [-0.217, 9.389, 15.36], [2.25, 7.363, 14.239], [-4.406, 4.319, 15.838], [-3.679, 12.929, 15.756], [-1.329, 4.531, 16.227], [2.41, 10.098, 17.474], [-6.841, 7.612, 15.355], [0.12, 6.994, 17.256], [-2.346, 13.314, 18.532], [-2.618, 5.622, 18.937], [2.493, 4.596, 19.315], [-3.198, 9.892, 16.968], [-0.649, 9.806, 19.901], [-0.092, 2.668, 21.162], [-3.839, 8.839, 22.316]]}}, {"contact_face": "(211)", "contact_strains_percent": [1.7, -6.6], "area_angstrom2": 69.0, "formula": "As39Eu20Ga16In16", "electron_barrier_eV": -0.42, "hole_barrier_eV": 0.94, "interface_energy_J_per_m2": -3.33, "rough_electron_barriers_at_the_semiconductors_upper_and_lower_faces_from_the_field_in_its_middle_eV": [-0.55, -0.28], "k_mesh": [4, 2, 1], "largest_force_eV_per_angstrom": 0.061, "relaxation_settled": true, "thickest_mixed_layer_angstrom": 6.0, "contact_atoms": 20, "contact_atoms_over_3.6_angstrom_from_the_semiconductors": 0, "structure_from_the_learned_potential": {"lattice_angstrom": [[4.154, 4.154, 0.0], [-8.308, 8.308, 0.0], [-2.598, -2.121, 37.505]], "species": ["As", "As", "As", "Eu", "Eu", "Eu", "As", "As", "In", "In", "In", "In", "Eu", "Eu", "As", "As", "As", "As", "Ga", "Ga", "Ga", "Ga", "As", "As", "As", "As", "In", "In", "In", "In", "As", "As", "As", "As", "Ga", "Ga", "Ga", "Ga", "As", "As", "As", "As", "In", "In", "In", "In", "As", "As", "As", "As", "Ga", "Ga", "Ga", "Ga", "As", "As", "As", "As", "In", "In", "In", "In", "As", "As", "As", "As", "Ga", "Ga", "Ga", "Eu", "Ga", "Eu", "As", "As", "Eu", "Eu", "Eu", "Eu", "As", "As", "As", "As", "Eu", "Eu", "Eu", "Eu", "Eu", "Eu", "Eu", "Eu", "Eu"], "cartesian_positions_angstrom": [[1.24, 7.509, -15.655], [-4.195, 12.981, -15.651], [-2.424, 9.302, -15.597], [-1.144, 2.135, -13.278], [-0.75, 8.118, -13.226], [-3.397, 11.16, -13.161], [-2.199, 5.483, -12.494], [1.769, 3.379, -12.712], [-4.438, 7.567, -12.363], [-6.392, 9.439, -10.854], [-6.062, 5.948, -10.342], [-2.129, 7.201, -10.252], [-2.132, 4.076, -9.684], [2.076, 4.252, -9.746], [-0.037, 6.24, -8.721], [0.049, 2.087, -8.833], [-4.192, 10.362, -8.946], [-4.11, 6.257, -8.601], [-0.087, 8.283, -7.199], [-4.181, 8.404, -7.361], [0.125, -0.021, -7.393], [0.017, 4.114, -7.185], [-2.145, 8.332, -5.912], [-6.207, 8.31, -5.945], [2.166, 4.154, -5.966], [-2.102, 4.127, -5.918], [-2.077, 6.231, -4.323], [-6.231, 6.231, -4.323], [2.077, 2.077, -4.323], [2.077, 6.231, -4.323], [0.0, 6.231, -2.726], [-4.154, 6.231, -2.726], [-4.154, 10.385, -2.726], [0.0, 2.077, -2.726], [0.0, 8.308, -1.363], [-4.154, 8.308, -1.363], [0.0, 0.0, -1.363], [0.0, 4.154, -1.363], [-2.077, 8.308, 0.0], [-6.231, 8.308, 0.0], [2.077, 4.154, 0.0], [-2.077, 4.154, 0.0], [-2.077, 6.231, 1.597], [-6.231, 6.231, 1.597], [2.077, 2.077, 1.597], [2.077, 6.231, 1.597], [0.0, 6.231, 3.195], [-4.154, 6.231, 3.195], [-4.154, 10.385, 3.195], [0.0, 2.077, 3.195], [0.0, 8.308, 4.557], [-4.154, 8.308, 4.557], [0.0, 0.0, 4.557], [0.0, 4.154, 4.557], [-2.077, 8.31, 5.915], [-6.233, 8.339, 5.97], [2.081, 4.128, 5.934], [-2.079, 4.108, 5.949], [-2.112, 6.229, 7.455], [-2.111, 10.395, 7.488], [-1.953, 2.0, 7.538], [2.097, 2.104, 7.595], [-0.009, 6.248, 9.154], [-4.219, 6.387, 9.276], [-4.111, 10.383, 9.292], [0.056, 2.035, 9.334], [-3.059, 4.246, 9.614], [-5.422, 8.466, 10.325], [-0.774, 4.18, 10.327], [-2.071, 8.331, 10.688], [-7.856, 8.196, 10.905], [2.076, 5.548, 11.694], [-1.39, 4.369, 12.692], [-2.132, 8.822, 13.709], [-3.799, 6.328, 14.332], [-4.007, 11.155, 13.921], [-0.084, 6.696, 14.118], [0.188, 3.216, 15.186], [2.463, 5.108, 14.978], [-5.388, 7.384, 17.024], [-1.544, 5.501, 16.878], [-5.712, 9.851, 16.545], [-2.946, 2.722, 17.381], [-6.74, 4.61, 16.855], [-8.429, 8.269, 17.434], [-3.394, 5.967, 19.494], [-5.518, 9.147, 19.676], [0.146, 3.964, 19.612], [-6.193, 4.322, 22.063], [-8.228, 7.951, 22.144], [-2.455, 2.517, 22.075]]}, "structure_relaxed_in_r2scan": {"lattice_angstrom": [[4.154, 4.154, 0.0], [-8.308, 8.308, 0.0], [-2.199, -2.016, 36.49]], "species": ["As", "As", "As", "Eu", "Eu", "Eu", "As", "As", "In", "In", "In", "In", "Eu", "Eu", "As", "As", "As", "As", "Ga", "Ga", "Ga", "Ga", "As", "As", "As", "As", "In", "In", "In", "In", "As", "As", "As", "As", "Ga", "Ga", "Ga", "Ga", "As", "As", "As", "As", "In", "In", "In", "In", "As", "As", "As", "As", "Ga", "Ga", "Ga", "Ga", "As", "As", "As", "As", "In", "In", "In", "In", "As", "As", "As", "As", "Ga", "Ga", "Ga", "Eu", "Ga", "Eu", "As", "As", "Eu", "Eu", "Eu", "Eu", "As", "As", "As", "As", "Eu", "Eu", "Eu", "Eu", "Eu", "Eu", "Eu", "Eu", "Eu"], "cartesian_positions_angstrom": [[0.998, 7.485, -15.334], [-4.368, 12.836, -15.358], [-2.703, 9.19, -15.266], [-1.379, 1.957, -13.173], [-0.928, 8.254, -13.03], [-3.775, 10.905, -12.928], [-2.41, 5.598, -12.436], [1.37, 3.499, -12.61], [-4.828, 7.671, -12.327], [-6.985, 9.423, -11.15], [-6.116, 5.993, -10.232], [-2.135, 7.264, -10.181], [-2.084, 4.069, -9.733], [2.15, 4.156, -9.738], [0.037, 6.192, -8.751], [0.053, 2.079, -8.796], [-4.21, 10.391, -8.81], [-4.079, 6.25, -8.578], [-0.01, 8.246, -7.232], [-4.142, 8.403, -7.33], [0.188, -0.028, -7.361], [0.08, 4.124, -7.212], [-2.081, 8.318, -5.917], [-6.165, 8.318, -5.898], [2.195, 4.158, -5.942], [-2.04, 4.138, -5.916], [-2.077, 6.231, -4.323], [-6.231, 6.231, -4.323], [2.077, 2.077, -4.323], [2.077, 6.231, -4.323], [0.0, 6.231, -2.726], [-4.154, 6.231, -2.726], [-4.154, 10.385, -2.726], [0.0, 2.077, -2.726], [0.0, 8.308, -1.363], [-4.154, 8.308, -1.363], [0.0, 0.0, -1.363], [0.0, 4.154, -1.363], [-2.077, 8.308, 0.0], [-6.231, 8.308, 0.0], [2.077, 4.154, 0.0], [-2.077, 4.154, 0.0], [-2.077, 6.231, 1.597], [-6.231, 6.231, 1.597], [2.077, 2.077, 1.597], [2.077, 6.231, 1.597], [0.0, 6.231, 3.195], [-4.154, 6.231, 3.195], [-4.154, 10.385, 3.195], [0.0, 2.077, 3.195], [0.0, 8.308, 4.557], [-4.154, 8.308, 4.557], [0.0, 0.0, 4.557], [0.0, 4.154, 4.557], [-2.082, 8.352, 5.924], [-6.239, 8.32, 5.976], [2.073, 4.103, 5.92], [-2.085, 4.136, 5.944], [-2.204, 6.266, 7.489], [-2.219, 10.401, 7.6], [-2.029, 2.009, 7.516], [2.14, 2.087, 7.629], [-0.045, 6.29, 9.138], [-4.282, 6.43, 9.328], [-4.202, 10.326, 9.383], [0.015, 1.985, 9.216], [-3.083, 4.309, 9.726], [-5.24, 8.332, 11.058], [-0.717, 4.152, 10.204], [-2.109, 8.344, 10.633], [-7.767, 8.239, 10.729], [2.147, 5.592, 11.661], [-1.273, 4.403, 12.578], [-1.9, 8.854, 13.582], [-3.756, 6.492, 13.927], [-4.265, 10.709, 13.356], [0.052, 6.73, 14.018], [0.3, 3.167, 14.928], [2.558, 5.049, 14.732], [-5.06, 7.397, 16.642], [-1.336, 5.372, 16.503], [-5.479, 9.861, 16.136], [-2.814, 2.665, 17.163], [-6.49, 4.69, 16.555], [-8.115, 8.285, 16.955], [-3.227, 5.988, 18.901], [-5.252, 9.169, 19.118], [0.184, 3.853, 19.034], [-6.169, 4.466, 21.262], [-8.214, 8.2, 21.322], [-2.678, 2.83, 21.694]]}}], "notes_on_the_results": {"notes": ["in cells 1, 2, 3 and 4 the two interfaces together are rich in the semiconductor's anions, as the search could choose among a face's endings and add atoms; a real contact with fewer to draw on could have another barrier", "in cells 1, 2, 3 and 4 none of the contact's atoms is clear of the semiconductor's, so the Fermi level is the reacted layer's, which needn't be a metal", "a thin film of so reactive a metal may not keep the strain whose energy is taken out of the interface energy, and that strain energy is worth about 0.01 J/m², or under 1% of the interface energy", "at electron barriers under 0.17 eV the Fermi level is inside r²SCAN's own conduction band, whose electrons may hold the barrier up", "in all of its cells the two crystals have mixed, so the interface isn't abrupt: the barrier there is that of the mixed layer found, and not of the contact's own crystal and face, and the interface energy includes the heat of that reaction, as far as this thin cell and short search let it go", "the search could add or remove atoms at the chemical potentials given, as if from a reservoir, and the interface energy includes what that gained; had the two crystals been their only source, with pure elements left over or the alloy's proportions shifted, the same cells would give −3.25 J/m², or less if those elements reacted in turn", "in cells 1, 2, 3 and 4 the thin contact has sheared, changed its structure or lost its order, as most atoms in its middle have left its crystal's sites, and the interface energy includes what that gained", "the learned potential has this contact's own cell up to 8% from r²SCAN's, so its choice of cells is less sure", "along (001) this ordered alloy is a stack of pure planes, and the search tried only three of each face's four endings, so which parent compound's layer meets the contact, and a surplus of up to a plane, may come from that limit or from only a slight preference", "the calculated gap is 0.2 to 0.4 eV narrower than the measured one", "the learned potential has no spin; in r²SCAN the moments were started parallel, and some may have turned over; no other start was tried, though another order may lie lower, and the real crystal may be antiferromagnetic or nonmagnetic"]}, "run_times": ["structure search with the learned potential PET-MAD, 10 runs (91 to 145 atoms): 318 to 656 s each on 16 vCPUs (AMD EPYC, Intel Xeon).", "r²SCAN relaxation in our DFT code, 4 runs (91 to 119 atoms): 859 to 3,334 s each on 16 vCPUs (AMD EPYC, Intel Xeon).", "r²SCAN single point in our DFT code (119 atoms): 3,256 s on 60 vCPUs (AMD EPYC).", "r²SCAN single point in our DFT code, 2 runs (94 to 114 atoms): 416 to 432 s each on 60 vCPUs (AMD EPYC, Intel Xeon).", "r²SCAN single point in our DFT code (91 atoms): 298 s on 16 vCPUs (AMD EPYC).", "r²SCAN relaxation of the bulk contact, strained and unstrained, in our DFT code, 4 runs (1 atoms): 42 to 107 s each on 4 vCPUs (AMD EPYC)."]}